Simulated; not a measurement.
{"formula": "Nb7As4", "space_group": "C2/m", "property": "orbital make-up of the electronic states", "method": {"name": "r²SCAN, with Löwdin's projections of the states", "program": "our DFT code", "known_error": "In our tests on 61 crystals, our DFT code and VASP agreed within 0.05 eV on a centre and 1 point on a share nine times in ten, but another choice of orbitals often changes a share by 10 to 60% of itself, and typically moves a centre by 0.1 eV, or by 0.3 for an early metal's d and 0.7 for a metal's p."}, "notes": ["Our DFT code projects the states on free atoms' orbitals, made orthogonal by Löwdin's method, and our own script averages over energy, so counts and shares are approximate.", "A shell's centre is the mean energy of the middle 80% of its filled states, over all its element's atoms, and its marks are the means around their 10% and 90% points. Its count includes its share of the bonds, so a formally empty shell has one too.", "Energies are from the Fermi level, and states are counted down to −17 eV. A shell may have gaps between its marks, so its centre is a mean and needn't be a level. Weight in a distant band can pull a mark far out, and the centre too.", "Densities of states are of both spins, and are converged to about 5%, except beside narrow peaks and in dips. Those at the Fermi level are averaged over about 0.1 eV, so beside a steep edge they take in its tail.", "The rest of the states lies in shells that aren't named, such as most elements' outer s, or in no orbital, as between the atoms. Most metals' empty p shells aren't projected on, so their neighbours' counts and shares take in part of that weight."], "values": {"filled_shells": {"Nb 4d": {"electrons_per_atom": 4.4, "centre_eV": -2.83, "lower_mark_eV": -6.8, "upper_mark_eV": -0.7}, "As 4s": {"electrons_per_atom": 1.4, "centre_eV": -12.64, "lower_mark_eV": -13.3, "upper_mark_eV": -10.3}, "As 4p": {"electrons_per_atom": 3.5, "centre_eV": -4.91, "lower_mark_eV": -6.5, "upper_mark_eV": -2.8}}, "states_at_the_fermi_level_per_eV_per_atom": 0.54, "mean_states_per_eV_per_atom_in_ranges_from_the_fermi_level": {"−1.5 to 0 eV": 0.45, "−0.3 to 0 eV": 0.5, "0 to 0.3 eV": 0.56, "0 to 1.5 eV": 0.77}, "shares_at_the_fermi_level_percent": {"Nb 4d": 89, "As 4p": 6, "As 4s": 1, "the rest": 4}, "states_at_the_fermi_level_per_eV_per_atom_of_its_element": {"Nb 4d": 0.75, "As 4s": 0.013, "As 4p": 0.084}}, "structure": {"cell": {"a": 15.432, "b": 3.534, "c": 14.225, "beta": 104.82}, "sites": [["Nb", "2a", 0, 0, 0], ["Nb", "2d", 0, 0.5, 0.5], ["Nb", "4i", 0.0001, 0, 0.6616], ["Nb", "4i", 0.1789, 0, 0.5453], ["Nb", "4i", 0.1952, 0, 0.309], ["Nb", "4i", 0.2111, 0, 0.799], ["Nb", "4i", 0.334, 0, 0.0292], ["Nb", "4i", 0.4302, 0, 0.8267], ["As", "4i", 0.0637, 0, 0.848], ["As", "4i", 0.1736, 0, 0.1096], ["As", "4i", 0.3712, 0, 0.334], ["As", "4i", 0.3708, 0, 0.5984]], "relaxed_in": "r²SCAN", "starting_structure": "a calculated one from the Materials Project"}, "ground_state": {"method": "r²SCAN", "program": "our DFT code", "energy_above_hull_meV_per_atom": 8, "magnetic_order": "none"}, "notes_on_the_results": {"notes": ["Within 1.5 eV of the Fermi level the density of states, per eV and atom and averaged over about 0.1 eV, is highest (1.06) at the upper end of that range. Within 1.5 eV of the Fermi level it is lowest (0.29) at −0.75 eV."]}, "run_times": {"this_property": ["Our DFT code, r²SCAN single point with density of states (22 atoms, 300 k-points, 1,805-point k-mesh for the density of states): 6.4 min on 16 vCPUs (AMD EPYC)."]}}